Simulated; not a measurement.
{"formula": "Ca3(BO3)As", "space_group": "P6_3/mmc", "property": "large polarons", "method": {"name": "r²SCAN, by Fröhlich's model and Feynman's solution of it, from the band masses, the Born charges and the vibrations at Γ", "program": "dft", "known_error": "In our tests on six simple semiconductors and halides, the electrons' coupling lay within 20% of the value that follows from measurements in five (listed by Devreese, arXiv:cond-mat/0004497) and was half of it in CuCl (whose measured phonon we took from memory), and holes, edges of d or f bands and compounds of Pb, Bi or Po weren't tested."}, "notes": ["Spin–orbit coupling is left out. Where an edge is made of the levels of As, other than s levels, it can change that carrier's mass severalfold, and the other values change with the mass.", "Masses are in electron masses, at the polar phonons' energy from each band edge, and α is the Fröhlich coupling. The model leaves out short-range forces, which can trap a carrier whatever its α.", "The remaining notes are on the crystal's structure and ground state.", "The gap in r²SCAN is typically 20 to 30% too narrow, by our tests."], "structure": {"cell": {"a": 5.072, "c": 12.116}, "sites": [["Ca", "2b", 0, 0, 0.25], ["Ca", "4f", "1/3", "2/3", 0.6057], ["B", "2c", "1/3", "2/3", 0.25], ["As", "2a", 0, 0, 0], ["O", "6h", 0.4891, 0.9782, 0.25]], "relaxed_in": "r²SCAN", "starting_structure": "a calculated one, made by putting other elements into a structure from the Materials Project or the Crystallography Open Database and relaxing it with the learned potential PET-OMat"}, "values": {"electron_frohlich_coupling": 1.33, "electron_polaron_binding_meV": 59, "electron_polaron_mass_m_e": 0.38, "hole_frohlich_coupling": 3.13, "hole_polaron_binding_meV": 143, "hole_polaron_mass_m_e": 4.8, "mean_longitudinal_polar_phonon_meV": 44}, "ground_state": {"method": "r²SCAN", "program": "dft", "energy_above_hull_meV_per_atom": 0, "magnetic_order": "none"}, "notes_on_the_results": {"notes": ["ε∞ is 4.75 and ε₀ is 12.9, and 1/ε∞ − 1/ε₀, as a mean over directions, is 0.132. The longitudinal polar modes that screen most lie between 21 and 91 meV. One mean stands for them only roughly.", "Electrons, at Γ: the conductivity mass is 0.30, and α uses ⟨√m⟩² = 0.31. Summed over the polar modes, α is 1.33, and with a mean phonon of 44 meV the length √(ħ/2mω) is 16.8 Å. The polaron is bound by 59.5 meV, and its mass is 0.38. Another valley at M, 0.07 eV further from the gap, is left out.", "Holes, at Γ: the conductivity mass is 2.3, and α uses ⟨√m⟩² = 1.7, over 2 bands. Summed over the polar modes, α is 3.13, and with a mean phonon of 44 meV the length √(ħ/2mω) is 7.2 Å. The polaron is bound by 143 meV, and its mass is 4.8. The bands' mixing, which is left out, would make the polaron heavier. By direction and band, the masses run from about 0.35 to 4.1 or more, so one mass stands for them only roughly. Another valley at M, 0.08 eV further from the gap, is left out."]}, "run_times": {"this_property": ["r²SCAN DFPT Γ-point phonons, permittivity and Born charges with their ground state (16 atoms, 81 k-points, further k-points of its own for the field's response): 52 s on 16 vCPUs (Intel Xeon).", "r²SCAN single point with band energies, 5 runs (16 atoms, 50 k-points): from 8 s (bands at 5 k-points) to 19 s (bands at 42 k-points) on 4 vCPUs (Intel Xeon), summing to 55 s.", "Together these used 18 vCPU-minutes."]}}